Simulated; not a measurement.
{"step": "SiCl4* → SiCl3* + Cl*", "covered_by": "C6H6*, 3 in the cell, or 1.8 a nm²", "abbreviations": {"C6H6": "benzene, C6H6"}, "face": "tetragonal MoSi₂(112)", "about": "Part of a network of reactions for the thermal atomic layer deposition of MoSi2 on itself. The slab was cut from the crystal at rev-vdW-DF2's lattice (a = 3.215, c = 7.867 Å), and is 8.3 Å thick, with its lowest 57% of atoms held and Si outermost. In rev-vdW-DF2 it had the lowest surface energy of 19 endings of 9 low-index faces that aren't polar, each in its smallest cell, at chemical potentials midway between those of the film's equilibria with its two neighbouring solids. In rev-vdW-DF2's tests of this slab with Cl, CO and an adatom, a finer k-mesh than the energies' moved an energy of adsorption by up to 0.02 eV (1.8%), a wider cell (where the site was the same) by 0.03 eV (2.3%), and more held layers by 0.09 eV (7.4%), where the percentages are of those energies' mean size. Its outer atoms shift off their symmetric places, in patterns that lie within 0.02 eV a cell of one another. The film is taken to be this form of the crystal, though it may grow in another, or be amorphous.", "method": "Plane-wave PAW DFT in our DFT code. rev-vdW-DF2 made the structures and vibrations, from starts that learned potentials proposed, and r²SCAN+rVV10, optB88-vdW and RPBE are single points on those structures. optB88-vdW is close kin to rev-vdW-DF2, so their agreement shows little. RPBE has no dispersion, so it binds large fragments too weakly, to the slab and to each other. A star marks what is adsorbed. Energies are electronic, with no zero-point energy unless they say so. PET-MAD ran with D3 dispersion. The slab is Mo32Si80, with its lowest 64 atoms held, in a cell of 1.65 nm² by 27.5 Å, with a dipole correction. Its k-mesh is 2×2 shifted for structures and 2×2 shifted for energies, which are extrapolated from a Gaussian smearing of 0.2 eV. Each energy had a search for lower electronic states. rev-vdW-DF2's also tested for a magnet, and the other methods have spin only where it found one. In a bond or a structure the slab's atoms are marked (s) and the layer's (l), and z is from the slab's highest atom under the layer alone. Atoms count as bonded within 1.22 times the sum of their covalent radii plus 0.1 Å, and hollows of different stacking aren't told apart. Wavenumbers are with the slab held still, so by the reduced mass the stretch of a bond to one of its atoms is too low, by up to about half where that atom is much the lighter. The layer is held still too, so the stretch of a heavy atom's bond to one of its light atoms can be several times too low. The layer's copies are spectators, and whatever the equation names is added to them. Every structure has that same count, which stay whole on the slab but are arranged anew, and its energy is taken against the layer alone, as its own search arranged it, which needn't be the lowest way. What is added can squeeze the spectators into the rest of a small cell, which can cost more than on a wide face at this coverage. Only a metal atom that is added, bare or in a complex, may bond to spectators, and not if one of its ligands is their like. Any other bond to one counts as another species, and so as another step. Whether such a layer would form, or last at a process's temperature, isn't tested here. Each reactant and product is at its lowest found, in a cell of its own with the whole layer. But SiCl4* was sought by landing the free molecule, so a lower form may lie behind a barrier. A path may pass through such a form, and the values still count from the given one.", "the_layer_alone_in_rev-vdW-DF2": {"copies_by_their_bonds": {"C to 1 Si (×2)": 3}}, "search": "The learned potential PET-MAD began 18 scans and 40 guesses with the bonds half made, tried tops in 112 further arrangements of the spectators, and refined the lowest. DFT tried 1 of its lowest paths, and a lower one may exist. Moves between sites, of the spectators too, are taken to be faster than the step.", "known_errors": ["Against 15 barriers of small molecules on Ru, Rh, Ir and NiAl, derived from measurements (three are those of functionals that match molecular beams, one of them RPBE), the mean absolute error was 0.41 eV (46% of the mean size) in rev-vdW-DF2, 0.50 (55%) in r²SCAN+rVV10, 0.35 (39%) in optB88-vdW and 0.16 (18%) in RPBE. On average rev-vdW-DF2 put the 7 from the gas 0.56 eV (77%) too low, the 5 splittings on the surface 0.29 eV (31%) too low and the 3 recombinations 0.28 eV (22%) too high. In rev-vdW-DF2, 29 differences between them of over 0.2 eV (0.87 on average) were 58% off, and 86% had the right sign. So rev-vdW-DF2 missed our pass mark (0.2 eV and 25%, with differences under 50% off and 85% right in sign). RPBE met it. Trends between faces are barely tested. No measured case had a halogen, a precursor or a large ligand, or was on Mo or a silicide.", "That check is of clean faces. Among spectators only two values were checked, water's binding among O on Ru and CO's barrier to burning among O on Rh (with 0.44 of a layer, against the measured 0.5), and the mean absolute error was 0.18 eV (20% of the mean size) in rev-vdW-DF2, 0.33 (37%) in r²SCAN+rVV10, 0.18 (21%) in optB88-vdW and 0.27 (30%) in RPBE. These are too few for a pass.", "A lower arrangement may exist. A fragment that is no step's reactant has seldom had such a start.", "Of 161 random states and tops on covered faces, a search twice as long from another seed found one lower by over 0.1 eV for 29 (18%), by 1.12 eV at most, and only a higher one for 25. It found one for 1 of the 2 that had none.", "In 14 random cases with no spin in the narrower cells, VASP's r²SCAN+rVV10 gave the saddles' heights over their two ends within 0.008 eV of this program's on average (1.0% of their mean size), and 0.04 eV at worst."], "outcome": "The top is a saddle that was converged on DFT's forces, with a negative curvature along its mode. DFT relaxations from its two sides gave the structures before and after it. Those could stop at 0.05 eV/Å, so either may be a shelf and no true minimum.", "top_above_the_reactants_eV": {"covered": {"rev-vdW-DF2": 0.66, "r²SCAN+rVV10": 0.81, "optB88-vdW": 0.66, "RPBE": 1.09, "range": "0.43 eV, 53% of their mean size (0.15 eV without RPBE)"}, "clean": {"r²SCAN+rVV10": 0.95, "optB88-vdW": 0.87, "RPBE": 1.13}}, "top_above_the_free_molecule_eV": {"covered": {"rev-vdW-DF2": 0.11, "r²SCAN+rVV10": 0.26, "optB88-vdW": -0.06, "RPBE": 1.37, "range": "1.43 eV, 318% of their mean size (0.32 eV without RPBE)", "signs": "differ"}, "clean": {"r²SCAN+rVV10": 0.53, "optB88-vdW": 0.36, "RPBE": 1.36}}, "rise_of_the_top_from_the_clean_face_eV": {"r²SCAN+rVV10": -0.27, "RPBE": 0.02, "signs": "too near zero to tell"}, "rates": {"about": "By transition-state theory, at kT/h over the highest in free energy of the top and the two sides, with no tunnelling, diffusion or count of equivalent paths. Where two fragments meet, a constant is per site, and is to be multiplied by both coverages. The adsorbate's atoms vibrate harmonically on a rigid slab, with imaginary modes and those under 50 cm⁻¹ raised to that, which understates the entropy of what is loosely bound. They leave out the layer's own vibrations and the entropy of its arrangements. The products apart have no energy here, so no rise to them is counted.", "°C": [200, 300, 400], "forward": {"rev-vdW-DF2_zero_point_change_to_the_top_eV": -0.03, "rev-vdW-DF2_prefactor_over_the_top_at_300_°C_per_s": "1.0e+12", "log10_rate_constant_per_s": {"rev-vdW-DF2": [5.2, 6.4, 7.3], "r²SCAN+rVV10": [3.6, 5.1, 6.1], "optB88-vdW": [5.2, 6.4, 7.3], "RPBE": [0.6, 2.6, 4.1], "range": [4.6, 3.8, 3.2], "range_without_RPBE": [1.6, 1.3, 1.2]}}, "from_the_gas": {"about": "Of an ideal gas that is trapped at every collision, and then either leaves or takes this step, on 15 sites a nm². It assumes a free way to where the path begins, which may be a ready hole in the layer, so the real chance may be orders of magnitude lower.", "collisions_per_site_and_s_at_10_Pa": [6200.0, 5600.0, 5200.0], "log10_chance_per_collision_if_the_way_in_is_free": {"rev-vdW-DF2": [-5.2, -4.8, -4.5], "r²SCAN+rVV10": [-6.8, -6.2, -5.7], "optB88-vdW": [-3.4, -3.4, -3.3], "RPBE": [-18.6, -15.9, -14.0], "range": [15.2, 12.5, 10.7], "range_without_RPBE": [3.4, 2.8, 2.4]}}}, "in_rev-vdW-DF2": {"apart": {"SiCl4*": "it lies clear of the slab", "Cl*": "Cl to 1 Si"}, "along_the_path": {"before": {"eV_against_the_top_on_the_structures_mesh": -0.64, "parting_Si2–Cl4_Å": 2.04, "bonded": "it lies clear of the slab"}, "top": {"eV_against_the_top_on_the_structures_mesh": 0.0, "parting_Si2–Cl4_Å": 2.1, "bonded": "Si to 1 Si"}, "after": {"eV_against_the_top_on_the_structures_mesh": -0.58, "parting_Si2–Cl4_Å": 3.4, "bonded": "Si to 1 Si; Cl to 1 Si"}}, "at_the_top": {"bonds_to_the_slab_Å": {"Si2–Si(s)": [2.91]}, "own_bonds_Å": {"Cl1–Si2": 2.1, "Si2–Cl3": 2.12, "Si2–Cl4": 2.1, "Si2–Cl5": 2.1}, "bader_charge_e": -0.35, "bader_charges_e": {"Cl1": -0.73, "Si2": 2.54, "Cl3": -0.71, "Cl4": -0.73, "Cl5": -0.72}, "work_function_eV": {"the_layer_alone": 4.27, "with_it": 4.89}, "wavenumbers_cm-1": "98i 28 36 47 80 101 124 135 142 212 217 314 446 500 508", "to_the_nearest_spectators_Å": ["Cl3–H(l) 2.59", "Cl3–H(l) 2.62", "Cl3–H(l) 2.96"], "structure_Å": "Cl1 0.00 0.00 2.42; Si2 0.36 2.02 2.87; Cl3 -1.14 3.51 2.88; Cl4 2.36 2.59 2.56; Cl5 0.45 1.80 4.96; Si(s) 0.01 2.40 0.01; H(l) -2.59 1.45 2.29; H(l) 0.97 4.99 2.38; H(l) -3.19 5.61 2.51"}}, "notes": ["Some of the clean face's values are from a cell of another width.", "In RPBE the reactant lies above the free molecule at this structure, so barriers and rates from that state mean little there."], "doubts": ["Some of these results are doubtful; see the notes after them."], "notes_on_the_results": {"doubts": ["In rev-vdW-DF2 2 of 4 starts of Cl* didn't stay as they were. The lowest of those bonded to a spectator, or changed or pushed off one, 0.06 eV below the given state, which may be short-lived."]}, "run_times": ["a search for a fragment's layers with the learned potential PET-MAD (172 atoms): 1,796 s on 16 vCPUs (AMD EPYC).", "anneals by molecular dynamics, and relaxations with a learned potential, and not DFT (148 atoms): 67 s on one shared H100.", "relaxations with a learned potential, and not DFT (148 atoms): 3 s on one shared H100.", "rev-vdW-DF2 relaxation of a slab in our DFT code, 4 runs (148 atoms): 180 to 809 s each on 16 vCPUs (AMD EPYC).", "rev-vdW-DF2 single point on a slab in our DFT code, with a search for lower electronic states, 4 runs (148 to 153 atoms): 74 to 871 s each on 16 vCPUs (AMD EPYC, Intel Xeon).", "a search for a fragment's poses with the learned potential PET-MAD (117 atoms): 539 s on 16 vCPUs (Intel Xeon).", "a search for a step's saddles with the learned potential PET-MAD, 2 runs (117 to 153 atoms): 1,389 to 4,515 s each on 16 vCPUs (AMD EPYC, Intel Xeon).", "a search for a fragment's poses among spectators with the learned potential PET-MAD (153 atoms): 866 s on 16 vCPUs (AMD EPYC).", "rev-vdW-DF2 search for a saddle and its ends in our DFT code, with the learned potential PET-MAD choosing the steps (153 atoms): 2,909 s on 16 vCPUs (Intel Xeon).", "r²SCAN+rVV10 single point on a slab in our DFT code, with a search for lower electronic states, 2 runs (148 to 153 atoms): 122 to 403 s each on 16 vCPUs (AMD EPYC, Intel Xeon).", "optB88-vdW single point on a slab in our DFT code, with a search for lower electronic states, 2 runs (148 to 153 atoms): 43 s each on 16 vCPUs (AMD EPYC).", "RPBE single point on a slab in our DFT code, with a search for lower electronic states, 2 runs (148 to 153 atoms): 26 to 35 s each on 16 vCPUs (AMD EPYC).", "rev-vdW-DF2 force constants of an adsorbate by finite differences in our DFT code (153 atoms): 621 s on 16 vCPUs (AMD EPYC)."]}